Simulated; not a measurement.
{"formula": "Zr6Pb2O", "space_group": "P4/mnc", "property": "optical response and colour of a metal", "method": {"name": "r²SCAN", "program": "dft", "known_error": "In our tests on 21 metals, its reflectance near 633 nm missed the measured one by 4 percentage points in the median, but by 19 to 28 in copper, TiN and AuAl₂, and in an earlier test by 38 in VN."}, "notes": ["The spectrum is that of independent particles, without local fields or spin–orbit coupling. The free electrons' damping isn't calculated, but taken as 0.1 eV. The transitions between bands are smeared by 0.1 eV, and their lifetimes, which would smooth peaks and dips, are left out.", "A reflectance is a flat surface's at normal incidence, and the colour is that of its mirror reflection in daylight. They and ε are means over polarisations. The film is free-standing and has that mean ε, and the sunlight is AM1.5G. The sphere is far smaller than the wavelength, and a value for a range is a mean over photon energy.", "The lowest plasmon is taken as the first energy at which ε₁ rises through zero with an ε₂ under 2, or under 5 if that zero is sharp. The strongest peak of energy loss can lie far higher. Over 8 eV ε₁ often grazes zero, so the plasmon can be many eV wide, and another zero could have counted. Its energy hasn't been tested against measurement."], "values": {"unscreened_plasma_energy_of_free_electrons_eV": 2.27, "polarisation_of_plasmon_and_onset": "none, as they are those of the mean ε", "lowest_plasmon_eV": 15.65, "interband_onset_eV": null, "reflectance_percent": {"450 nm": 47, "550 nm": 48, "633 nm": 51, "650 nm": 51}, "permittivity_at_633_nm": {"ε1": 0.38, "ε2": 16}, "interband_ε2": {"0.5 eV": 55, "0.75 eV": 59, "1 eV": 49, "1.25 eV": 38, "1.5 eV": 28, "2 eV": 16, "3 eV": 15, "5 eV": 13}, "colour_CIELAB": {"L*": 75, "a*": 2, "b*": 1, "C*": 2}, "sunlight_absorbed_by_an_opaque_piece_percent": 43, "daylight_through_a_10_nm_film_percent": 28, "width_of_hyperbolic_range_eV": 0.0, "absorption_of_a_small_sphere_in_water_um2_per_um3": {"400 to 700 nm": 15, "700 to 1350 nm": 4.9}, "mean_interband_ε2_from_800_to_2500_nm": 45}, "structure": {"cell": {"a": 6.163, "c": 9.726}, "sites": [["Zr", "4e", 0, 0, 0.2497], ["Zr", "8h", 0.2261, 0.2869, 0], ["Pb", "4d", 0, 0.5, 0.25], ["O", "2a", 0, 0, 0]], "relaxed_in": "r²SCAN", "starting_structure": "a calculated one from the Alexandria database"}, "ground_state": {"method": "r²SCAN", "program": "dft", "energy_above_hull_meV_per_atom": 124, "magnetic_order": "none"}, "notes_on_the_results": {"notes": ["The mean ε₁ first rises through zero at 0.38 eV, but with an ε₂ of 77 that is too damped to count as a plasmon. The lowest zero that is sharp, or has little loss, is the plasmon at 15.65 eV.", "Up to 8 eV, the mean ε₂ of the transitions between bands has a local peak of 13 at 5.0 eV. It is already over 1 at 0.3 eV, the lowest energy that is looked at, so no onset is given. A clear window, in which it stays under 1 just above the plasmon, is looked for only where the plasmon lies under 5 eV.", "At 633 nm, by axis, ε is −2.2 + 17i across c and 5.5 + 15i along c. Depending on the polarisation, it reflects 54% across c and 45% along c, a contrast of 9 points.", "The absorption of a small sphere of it in water has no strong, clear peak between 0.5 and 5 eV, but rises to 38 μm² per μm³ by 5 eV. The sphere's plasmon needs ε₁ near −3.5 and a small ε₂.", "From 1.76 eV to 2.23 eV, ε₁ is negative for one polarisation and positive for another, and that is the widest of several such stretches. But to count as hyperbolic it has to be larger in size than ε₂ in both, and no such range is 0.05 eV wide. Within that stretch it comes nearest at 1.86 eV, where ε is −4.0 + 18i across c and 3.3 + 14i along c."]}, "run_times": {"this_property": ["r²SCAN single point with independent-particle optics (18 atoms, 150 k-points, 75-point k-mesh for the optics, 274 bands, k·p interpolation between the k-points): 2.3 min on 4 vCPUs (AMD EPYC)."]}}